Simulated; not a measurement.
{"formula": "Ba4PdPt3", "space_group": "Pmm2", "property": "plasma frequency and Fermi velocity", "method": {"name": "r²SCAN", "program": "The DFT code and BoltzTraP2 26.3.1", "known_error": "In our tests on 28 metals, its plasma frequencies missed the measured ones by 13% in the median and were mostly too high, most of all in the magnets Fe and FeSn, at 1.7 and 2.6 times the measured."}, "notes": ["BoltzTraP2 interpolated the bands from 7169 irreducible k-points. The sums over the Fermi surface are at 300 K, without spin–orbit coupling. The plasma frequency is Drude's, unscreened. All electrons are taken to have one mean free path λ, which isn't calculated. Correlations that make electrons heavier are left out."], "caution": "Some of these results are doubtful; see the notes after them.", "structure": {"cell": {"a": 4.397, "b": 4.657, "c": 11.639}, "sites": [["Ba", "1a", 0, 0, 0], ["Ba", "1b", 0, 0.5, 0.2738], ["Ba", "1c", 0.5, 0, 0.4919], ["Ba", "1d", 0.5, 0.5, 0.7735], ["Pd", "1a", 0, 0, 0.702], ["Pt", "1b", 0, 0.5, 0.5642], ["Pt", "1c", 0.5, 0, 0.2099], ["Pt", "1d", 0.5, 0.5, 0.0606]], "relaxed_in": "r²SCAN", "starting_structure": "a calculated one from the Alexandria database"}, "values": {"plasma_frequency_eV": 0.93, "rms_fermi_velocity_1e5_m_per_s": 3.73, "resistivity_times_mean_free_path_1e-16_ohm_m2": 230, "lowest_plasma_frequency_eV": 0.73, "highest_plasma_frequency_eV": 1.19, "resistivity_times_mean_free_path_along_best_axis_1e-16_ohm_m2": 151, "resistivity_times_mean_free_path_along_worst_axis_1e-16_ohm_m2": 329}, "ground_state": {"method": "r²SCAN", "program": "dft", "energy_above_hull_meV_per_atom": 34, "magnetic_order": "none"}, "notes_on_the_results": {"notes": ["The plasma frequency is 1.19 eV along b, 0.81 along c and 0.73 along a, with a root mean square of 0.93. On their own k-mesh, these sums have 0.071 states per eV and atom at the Fermi level.", "The resistivity times λ is 151 × 10⁻¹⁶ Ω m² along b, 294 along c and 329 along a, with a harmonic mean of 230.", "In this method it has few carriers, whose number rests on a slight overlap of the bands, so these figures are only rough."]}, "run_times": {"this_property": ["r²SCAN single point with band energies (8 atoms, 196 k-points, bands at 72 k-points): 40 s on 4 vCPUs (AMD EPYC).", "r²SCAN single point with band energies, 15 runs (8 atoms, 196 k-points): from 16 s (bands at 392 k-points) to 64 s (bands at 1,434 k-points) on 16 vCPUs, summing to 10 min.", "BoltzTraP2, band interpolation and Boltzmann transport, 5 runs (8 atoms, 4 bands): from 2 s (72 irreducible k-points) to 34 s (2,610 irreducible k-points) on 4 vCPUs (AMD EPYC), summing to 50 s.", "BoltzTraP2, band interpolation and Boltzmann transport (8 atoms, 4 bands, 7,169 irreducible k-points): 2.8 min on 32 vCPUs (AMD EPYC).", "Together these used 4.2 vCPU-hours."]}}